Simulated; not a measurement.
{"material": "amorphous Ba₀.₈Ga₀.₂O₀.₈N₀.₂ on 3C-SiC", "family": "amorphous insulators on silicon, germanium and other cubic channels", "design": {"channel": "3C-SiC", "host": "Ba", "guest": "Ga", "share": 0.2, "nitrogen": 0.2}, "what": "one cell of amorphous Ba₀.₈Ga₀.₂O₀.₈N₀.₂", "formula": "Ba40Ga10N10O40", "method": "Quenched from the melt with the learned potential PET-MAD, which also gave the vibrations, and relaxed with its cell in r²SCAN (our DFT code). The gap with vibrations is from one snapshot, so its difference from the gap at rest is noisy. A gap is at Γ. It passes over one filled level for every 20 anions, and up to as many empty ones that are spread over fewer than ten atoms. The optical permittivity is from r²SCAN in VASP.", "check_against_measurements": {"summary": "This method failed its check, against internal photoemission from one group on 12 channels and photoemission from seven groups on silicon. Between channels, a change in the insulator's conduction edge over the channel's valence edge was 0.68 eV off (root mean square), where 0.5 was allowed and predicting no change gives 0.70. A change of insulator was 0.69 eV off for electrons, against 0.64, and 0.87 for holes, against 0.92. Without silica, both were about twice as far off as predicting no change. Against internal photoemission, the conduction edges of insulators other than silica lay 0.5 eV too low on silicon, on average, and 0.5 eV too high on germanium. Barriers for holes were 0.7 eV too high on average, and Al₂O₃'s and HfO₂'s on silicon 0.9 to 2.3 eV too high. Nine of the alloy channels weren't compared, SiGe among them. The channel's gap, which the barrier for electrons subtracts, is unchecked, as are the density, the permittivity and the bonds.", "properties": {}}, "caveats": ["By our own rule, a cell is partly crystallised if its cations' strongest Bragg peak is over half a perfect crystal's. Glassy ones have 0.15 to 0.4 of it, and some lie between.", "The hybrid's gaps of these glasses can miss those of real films by about 2 eV either way. Silica's is 9.9 eV against a measured 8.9 (Afanas'ev and Stesmans, 2000)."], "quench_ps": 13.8, "partly_crystallised": false, "gap_ev": {"r2scan": 1.009, "hse06": 1.638, "dielectric_dependent_pbe0": 2.359, "dielectric_dependent_pbe0_with_vibrations": 2.382}, "cations": {"Ba": {"anions_around": 4.875, "median_bond_angstrom": 2.683}, "Ga": {"anions_around": 3.9, "median_bond_angstrom": 1.904}}, "largest_force_left_ev_angstrom": 0.195, "structure_from_learned_potential": {"lattice_angstrom": [[13.399, 0.0, 0.0], [0.0, 13.399, 0.0], [0.0, 0.0, 13.399]], "sites_fractional": [["Ga", 0.2249, 0.2659, 0.2078], ["Ba", 0.4543, 0.7234, 0.0612], ["N", 0.0464, 0.4959, 0.1547], ["O", 0.798, 0.3195, 0.5892], ["Ba", 0.7159, 0.3856, 0.3959], ["Ba", 0.3607, 0.1445, 0.0578], ["N", 0.0761, 0.6651, 0.0004], ["Ba", 0.2087, 0.8919, 0.6382], ["O", 0.8682, 0.8546, 0.6453], ["O", 0.3411, 0.6459, 0.9136], ["Ba", 0.7364, 0.9874, 0.7096], ["O", 0.0599, 0.16, 0.9015], ["Ba", 0.928, 0.8504, 0.2174], ["O", 0.9331, 0.819, 0.4041], ["O", 0.3114, 0.6381, 0.1715], ["Ba", 0.7827, 0.7678, 0.4949], ["Ba", 0.9698, 0.9887, 0.4706], ["Ba", 0.1516, 0.6553, 0.8384], ["N", 0.9929, 0.2416, 0.4802], ["Ba", 0.0002, 0.1706, 0.7049], ["O", 0.8961, 0.9765, 0.834], ["O", 0.1677, 0.9444, 0.4451], ["Ba", 0.8784, 0.1388, 0.943], ["Ba", 0.9554, 0.4363, 0.5791], ["N", 0.0963, 0.2895, 0.2666], ["O", 0.9559, 0.036, 0.2807], ["Ga", 0.022, 0.3362, 0.3778], ["O", 0.0369, 0.9179, 0.0624], ["O", 0.8816, 0.6613, 0.1206], ["Ba", 0.6435, 0.7161, 0.7664], ["Ba", 0.9496, 0.4911, 0.9798], ["O", 0.298, 0.2528, 0.5016], ["Ba", 0.2969, 0.2943, 0.8361], ["N", 0.6126, 0.1664, 0.659], ["N", 0.9621, 0.2761, 0.0722], ["N", 0.4506, 0.716, 0.7019], ["Ga", 0.7402, 0.2164, 0.6673], ["O", 0.6514, 0.4316, 0.9335], ["O", 0.7652, 0.2037, 0.4026], ["Ba", 0.4835, 0.5154, 0.8606], ["Ba", 0.3459, 0.972, 0.3461], ["Ba", 0.099, 0.0757, 0.1555], ["Ba", 0.4061, 0.9671, 0.848], ["O", 0.1955, 0.2397, 0.0658], ["O", 0.0118, 0.516, 0.7566], ["O", 0.9046, 0.3742, 0.2993], ["Ba", 0.9232, 0.7837, 0.9599], ["O", 0.3814, 0.4114, 0.7127], ["Ba", 0.2075, 0.5097, 0.2961], ["Ba", 0.4382, 0.6376, 0.3159], ["O", 0.6528, 0.895, 0.5695], ["O", 0.796, 0.2243, 0.7954], ["Ga", 0.3668, 0.7289, 0.8051], ["Ga", 0.0806, 0.2704, 0.9886], ["O", 0.8327, 0.1158, 0.5961], ["O", 0.3441, 0.5281, 0.4423], ["Ga", 0.962, 0.9077, 0.733], ["Ba", 0.9117, 0.6674, 0.7016], ["Ba", 0.2423, 0.4103, 0.5621], ["O", 0.0305, 0.7996, 0.7876], ["O", 0.3999, 0.3791, 0.9625], ["Ga", 0.0266, 0.6361, 0.1319], ["Ba", 0.7052, 0.599, 0.0325], ["O", 0.6245, 0.5431, 0.7074], ["O", 0.0659, 0.4612, 0.4284], ["Ba", 0.1993, 0.7798, 0.1007], ["O", 0.3166, 0.3722, 0.2068], ["Ba", 0.4173, 0.1573, 0.6182], ["Ba", 0.4704, 0.8617, 0.5604], ["O", 0.5821, 0.3471, 0.2929], ["Ba", 0.5732, 0.2581, 0.8433], ["O", 0.2664, 0.8225, 0.8192], ["O", 0.1095, 0.33, 0.6885], ["Ga", 0.0826, 0.4065, 0.7936], ["Ba", 0.9293, 0.5726, 0.3263], ["O", 0.0539, 0.9923, 0.6726], ["N", 0.1186, 0.393, 0.9215], ["Ba", 0.4644, 0.5439, 0.6034], ["O", 0.5859, 0.7047, 0.9347], ["Ba", 0.1287, 0.9674, 0.9033], ["O", 0.8164, 0.6281, 0.8555], ["O", 0.2863, 0.9855, 0.0047], ["O", 0.8609, 0.5917, 0.5142], ["O", 0.4288, 0.1501, 0.8675], ["O", 0.4639, 0.0785, 0.4451], ["Ba", 0.4203, 0.2606, 0.3547], ["Ba", 0.1685, 0.1493, 0.4232], ["Ba", 0.7578, 0.4519, 0.7843], ["Ba", 0.1184, 0.7614, 0.4094], ["O", 0.4202, 0.8052, 0.3889], ["Ba", 0.8652, 0.1886, 0.2439], ["Ga", 0.0092, 0.3647, 0.1768], ["O", 0.3556, 0.9888, 0.6702], ["N", 0.2825, 0.1423, 0.2516], ["Ga", 0.8588, 0.219, 0.502], ["Ba", 0.5112, 0.4132, 0.1298], ["Ba", 0.2503, 0.4851, 0.0462], ["O", 0.5499, 0.5933, 0.1446], ["Ba", 0.6434, 0.0707, 0.474], ["N", 0.0736, 0.7138, 0.2431]]}, "structure_after_r2scan": {"lattice_angstrom": [[13.492, -0.371, 0.034], [-0.371, 12.889, 0.426], [0.034, 0.426, 13.622]], "sites_fractional": [["Ga", 0.2201, 0.2776, 0.2236], ["Ba", 0.4373, 0.7362, 0.0424], ["N", 0.0606, 0.5111, 0.1526], ["O", 0.7645, 0.2909, 0.5739], ["Ba", 0.7171, 0.3729, 0.3936], ["Ba", 0.354, 0.166, 0.0642], ["N", 0.1066, 0.7408, 0.0245], ["Ba", 0.2298, 0.8799, 0.6277], ["O", 0.8911, 0.8581, 0.6382], ["O", 0.3439, 0.6341, 0.9142], ["Ba", 0.7599, 0.944, 0.74], ["O", 0.0911, 0.1859, 0.9111], ["Ba", 0.9125, 0.8514, 0.2178], ["O", 0.8744, 0.7977, 0.3947], ["O", 0.332, 0.6709, 0.1931], ["Ba", 0.7338, 0.7043, 0.4915], ["Ba", 0.8952, 0.969, 0.4757], ["Ba", 0.1655, 0.6758, 0.8675], ["N", 0.9782, 0.2432, 0.4941], ["Ba", 0.0035, 0.1686, 0.6925], ["O", 0.9482, 0.9926, 0.8069], ["O", 0.2196, 0.9044, 0.4362], ["Ba", 0.905, 0.1368, 0.9421], ["Ba", 0.9246, 0.43, 0.5796], ["N", 0.0906, 0.2888, 0.2795], ["O", 0.9896, 0.016, 0.3064], ["Ga", 0.0139, 0.3367, 0.3851], ["O", 0.9324, 0.9903, 0.0682], ["O", 0.894, 0.6692, 0.1063], ["Ba", 0.6218, 0.7064, 0.7443], ["Ba", 0.9316, 0.4882, 0.0044], ["O", 0.261, 0.2312, 0.4973], ["Ba", 0.2617, 0.2958, 0.8321], ["N", 0.616, 0.1201, 0.7104], ["N", 0.9694, 0.2885, 0.0774], ["N", 0.4245, 0.6739, 0.689], ["Ga", 0.7385, 0.1907, 0.6853], ["O", 0.7293, 0.4683, 0.9841], ["O", 0.7746, 0.1433, 0.4051], ["Ba", 0.4797, 0.514, 0.8775], ["Ba", 0.3644, 0.0128, 0.3547], ["Ba", 0.0993, 0.0814, 0.1398], ["Ba", 0.4724, 0.9712, 0.7796], ["O", 0.1992, 0.2761, 0.077], ["O", 0.9449, 0.4964, 0.7787], ["O", 0.9048, 0.3655, 0.293], ["Ba", 0.9509, 0.837, 0.9548], ["O", 0.3888, 0.3481, 0.6959], ["Ba", 0.2026, 0.5404, 0.3048], ["Ba", 0.4742, 0.5806, 0.3067], ["O", 0.6405, 0.8531, 0.6058], ["O", 0.8241, 0.233, 0.7834], ["Ga", 0.3911, 0.7327, 0.8056], ["Ga", 0.0861, 0.2974, 0.9956], ["O", 0.8233, 0.0956, 0.6131], ["O", 0.3568, 0.4851, 0.4379], ["Ga", 0.9979, 0.9174, 0.7072], ["Ba", 0.9048, 0.685, 0.7258], ["Ba", 0.2198, 0.3973, 0.5501], ["O", 0.0573, 0.8023, 0.7652], ["O", 0.4338, 0.3386, 0.9621], ["Ga", 0.0422, 0.6603, 0.1305], ["Ba", 0.7229, 0.6547, 0.0138], ["O", 0.6155, 0.5037, 0.7433], ["O", 0.0545, 0.4675, 0.4332], ["Ba", 0.218, 0.8205, 0.1626], ["O", 0.3016, 0.4001, 0.2212], ["Ba", 0.3909, 0.1648, 0.6004], ["Ba", 0.4649, 0.7975, 0.5377], ["O", 0.5762, 0.4142, 0.2851], ["Ba", 0.512, 0.2591, 0.8067], ["O", 0.3009, 0.8373, 0.8148], ["O", 0.0966, 0.3576, 0.7006], ["Ga", 0.0548, 0.423, 0.8033], ["Ba", 0.9167, 0.5717, 0.3095], ["O", 0.0761, 0.0012, 0.6193], ["N", 0.1178, 0.4299, 0.9202], ["Ba", 0.4774, 0.5111, 0.5956], ["O", 0.5133, 0.7882, 0.8648], ["Ba", 0.2059, 0.9922, 0.8842], ["O", 0.7943, 0.7436, 0.8494], ["O", 0.245, 0.0001, 0.0546], ["O", 0.8121, 0.5308, 0.4693], ["O", 0.359, 0.1216, 0.8389], ["O", 0.4819, 0.1352, 0.4373], ["Ba", 0.4085, 0.3051, 0.3597], ["Ba", 0.1332, 0.1128, 0.4219], ["Ba", 0.7593, 0.4164, 0.8128], ["Ba", 0.0723, 0.7809, 0.4225], ["O", 0.558, 0.6617, 0.452], ["Ba", 0.8854, 0.1649, 0.2483], ["Ga", 0.0171, 0.3714, 0.185], ["O", 0.3962, 0.9664, 0.6134], ["N", 0.2839, 0.1539, 0.2564], ["Ga", 0.8449, 0.199, 0.507], ["Ba", 0.576, 0.4072, 0.1013], ["Ba", 0.2508, 0.4917, 0.0605], ["O", 0.542, 0.5895, 0.0589], ["Ba", 0.6221, 0.0541, 0.5217], ["N", 0.0649, 0.7206, 0.2582]]}, "run_times": ["r²SCAN and HSE06 on the channel's crystal in our DFT code (8 atoms): 9 s on 16 vCPUs (AMD EPYC).", "melt, quench and vibrations of the glass with PET-MAD, 6 runs (100 atoms): 781 to 1,252 s each on 4 vCPUs (Intel Xeon).", "r²SCAN relaxation of the glass in our DFT code, 5 runs (100 atoms): 362 to 1,220 s each on 16 vCPUs (AMD EPYC, Intel Xeon).", "levels of the glass in our DFT code, once with HSE06 and twice with dielectric-dependent PBE0, 5 runs (100 atoms): 340 to 682 s each on 16 vCPUs (AMD EPYC, Intel Xeon).", "r²SCAN relaxation of the glass in our DFT code, with no result: 716 s on 16 vCPUs (Intel Xeon).", "melt and quench of the insulator on the channel with PET-MAD, 10 runs (228 atoms): 716 to 1,786 s each on 16 vCPUs (AMD EPYC, Intel Xeon).", "r²SCAN relaxation of the stack in our DFT code, 10 runs (228 atoms): 194 to 569 s each on 16 vCPUs (Intel Xeon)."]}